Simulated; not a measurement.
{"formula": "Ti2VO4", "space_group": "Fdd2", "property": "Bader charges", "method": {"name": "r²SCAN+U (U = 1.4 eV on Ti and 1 eV on V), with Bader's analysis of the density", "program": "our DFT code", "known_error": "In our tests on over 100 crystals, our DFT code's and VASP's mean charges of an element differed by 0.01 e in the median, and by about 0.3 e at most, in perchlorates, where our DFT code's match a calculation with all the electrons."}, "notes": ["A Bader charge is not an oxidation state: in a salt it's usually smaller, and in an alloy it also counts how the atoms share the space.", "Our own script averages the atoms' charges, and gives any maximum of the density on a bond between two like atoms of a non-metal or metalloid to those atoms.", "The remaining notes are on the crystal's structure and ground state.", "In our tests on oxides, the gap in r²SCAN with a U missed measured ones by 0.5 eV on average, and was about as often too wide as too narrow.", "r²SCAN+U can choose the wrong magnetic order, or give one to a crystal that really has none."], "caution": "The crystal's structure or ground state is in some doubt; see the notes after the results.", "structure": {"cell": {"a": 9.823, "b": 9.999, "c": 6.056}, "sites": [["Ti", "16b", 0.027, 0.2547, 0], ["V", "8a", 0, 0, 0.2346], ["O", "16b", 0.1025, 0.3315, 0.2665], ["O", "16b", 0.1226, 0.3312, 0.7272]], "relaxed_in": "r²SCAN+U (U = 1.4 eV on Ti and 1 eV on V)", "starting_structure": "a calculated one from the Alexandria database"}, "values": {"mean_charges_e": {"Ti": 2.0, "V": 1.52, "O": -1.38}, "mean_basin_volumes_Å3": {"Ti": 8.4, "V": 8.9, "O": 12.2}}, "ground_state": {"method": "r²SCAN+U", "program": "our DFT code", "energy_above_hull_meV_per_atom": 49, "magnetic_order": "ferrimagnetic"}, "notes_on_the_results": {"notes": ["The remaining notes are on the crystal's structure and ground state.", "The lowest calculated mixture of competing phases rests on the fitted energy of V, with which that metal's compounds are usually off by 0.1 eV for each of its atoms, and seldom by over 0.3. Alloys and other metal-rich compounds of V are left out in r²SCAN+U, and one of them might lower the mixture."]}, "run_times": {"this_property": ["Our DFT code, r²SCAN+U single point with Bader charges (14 atoms, 256 k-points, spin-polarised): 30 s on 16 vCPUs (AMD EPYC)."]}}